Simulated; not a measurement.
{"material": "amorphous SiO₂/largely crystalline HfO₂ with an oxide layer of 75% Sn and 25% Al", "family": "dipole layers between amorphous silica and largely crystalline hafnia", "design": {"dopant": "Sn", "codopant": "Al", "share": 25}, "added_cations_1e14_per_cm2": {"Al": 1.81, "Sn": 5.44}, "method": "Learned potentials made this structure. NEP89 quenched the two films, and PET-MAD relaxed them, and then, with every mass set to 25 u, melted the middle of the stack at 5000 K, held it at 3200 K for 4.5 ps, cooled it to 1400 K in 9 ps and then to 100 K, and relaxed it. r²SCAN at 500 eV (PAW, Γ point, dipole correction) then relaxed it for up to 12 steps, towards 0.12 eV/Å. Atoms tagged 0 stayed where the potentials put them, and those tagged 2 moved as one body. The undoped stacks' and crystalline oxides' values were calculated beforehand in the DFT code, with the same PAW files. A threshold shift is the vacuum step of a blank, which is the same stack with a layer of HfO₂, less this stack's.", "check_against_measurements": "This method missed its check: for six elements, differences between mean shifts were 0.32 V off, where 0.25 was allowed and predicting no change gives 0.44. That supports a large change's direction, and not its size. The other quantities are unchecked. Measured with Al alone, in other stacks: +40 mV for each 10¹⁴/cm² (Suarez-Segovia et al., IEEE Electron Device Letters), and +0.12 V for 0.56 nm of its oxide (Zheng et al., IEEE Transactions on Electron Devices, 2022). No measured shift was compared for Sn.", "limits": "There is no silicon channel, gate metal or fixed charge, and the layer was put at the interface by hand. The potentials have no explicit long-range electrostatics. PET-MAD's energies favour large dipoles more than r²SCAN's do, so it probably exaggerates differences between layers. The slab's free faces can set its gap. The melt's height is fixed by an assumed volume for each oxide, which the added thickness mostly repeats.", "note": "This is one small glass. Its step scatters from glass to glass by 0.6 to 1.2 V, depending on the layer, so only the mean of many is a prediction. A state's shares are as the DFT code divides it among the atoms, and another division would give other shares.", "zero_of_the_shifts": "The blank only adds HfO₂ to HfO₂, which should shift nothing, yet its vacuum step lies 0.26 ± 0.05 V from that of the stack with no layer, for an unknown cause. So the zero of these shifts is unsure by about that much, and those from the blank were mostly more negative than the measured ones.", "threshold_shift_of_all_cells_V": {"mean": 0.015, "standard_error": 0.067, "cells": 117, "mean_from_the_stack_with_no_layer": 0.282}, "r2SCAN": {"vacuum_step_hafnia_less_silica_eV": -1.32, "slab_gap_eV": 3.0, "highest_filled_state_shares": {"O": 0.95, "Si": 0.0, "Hf": 0.05, "Sn": 0.0, "Al": 0.0}, "lowest_empty_state_shares": {"O": 0.55, "Si": 0.0, "Hf": 0.09, "Sn": 0.35, "Al": 0.0}, "threshold_shift_V": 0.044, "largest_force_left_eV_per_angstrom": 0.119, "dopants": {"Al": {"effective_coordination_number": 3.88, "oxygen_bond_angstrom": 1.769, "share_of_its_oxygens_on_Si": 0.0, "share_of_its_oxygens_on_Hf": 0.75}, "Sn": {"effective_coordination_number": 4.51, "oxygen_bond_angstrom": 1.994, "share_of_its_oxygens_on_Si": 0.33, "share_of_its_oxygens_on_Hf": 0.59}}, "Si_O_Si_bridges": 43, "oxygens_on_one_Si": 10, "O_O_bonds": 0}, "structure_from_the_learned_potentials": {"cell_angstrom": [10.5, 10.5, 29.0], "elements": "O O O O O O Si O Si Si Si O O O O O Si Si Si O O O O O O Si Si Si O O O Si O O O O Si O O O O Si O O O O Si Si O O Si Si O O Si O O O O O Si Si Si Si O O O Si O O O Si O O Hf O O Hf Hf Hf O O O Hf O O O O Hf O O O Hf O O Hf O O O O Hf O Hf O O Hf O O O O O O Hf Hf Hf O Hf Hf O O O Hf Hf O Hf O O O Hf O Hf O O O O O O O O Hf Hf O O Hf Sn O O Sn O O Al Sn O O Sn Sn O O O O Sn O O O Al O O", "tags": "01000110010010111010110110011101111010000110111101110000110000011010101022221112112112212212212122211122122221112211111112221112121121212122221111111111111111111111111", "positions_angstrom": [[2.609, 7.785, 8.171], [6.468, 5.083, 11.817], [5.663, 5.964, 8.388], [4.306, 8.141, 6.223], [8.296, 1.01, 6.059], [5.529, 9.034, 12.89], [9.499, 0.848, 12.292], [8.242, 5.737, 7.383], [5.286, 4.387, 8.322], [9.416, 3.696, 11.559], [10.488, 8.053, 6.337], [6.395, 3.799, 7.312], [3.689, 0.612, 12.281], [2.153, 3.563, 5.603], [5.592, 3.782, 9.776], [1.217, 9.797, 9.345], [2.506, 4.436, 11.317], [8.825, 5.439, 5.896], [1.278, 8.22, 8.971], [3.838, 4.085, 7.66], [4.431, 1.434, 9.819], [3.213, 5.888, 11.505], [0.274, 1.742, 5.893], [7.972, 3.157, 11.0], [5.839, 10.001, 10.504], [6.728, 1.001, 6.39], [0.624, 3.317, 6.137], [0.63, 6.977, 14.219], [7.745, 6.608, 9.742], [9.683, 0.372, 10.738], [6.477, 1.127, 8.017], [5.469, 0.374, 9.148], [2.596, 2.939, 14.59], [5.597, 7.405, 10.814], [5.733, 2.397, 11.977], [6.797, 8.0, 7.407], [0.812, 3.5, 9.264], [1.538, 8.068, 5.819], [9.853, 0.628, 8.087], [2.889, 5.972, 6.148], [6.051, 10.086, 5.966], [2.354, 7.275, 11.535], [1.024, 1.921, 9.602], [4.785, 4.361, 5.243], [9.612, 7.605, 14.407], [2.083, 4.347, 9.757], [4.265, 1.822, 11.42], [0.187, 0.54, 9.467], [9.567, 6.902, 5.599], [10.075, 4.071, 10.135], [5.062, 8.818, 11.357], [6.939, 6.61, 11.161], [9.976, 4.324, 5.567], [4.895, 9.647, 8.287], [7.15, 6.618, 8.2], [6.222, 2.207, 5.406], [1.238, 4.365, 12.295], [1.293, 7.365, 10.319], [7.487, 4.775, 5.134], [0.604, 3.731, 7.691], [3.409, 4.463, 6.126], [5.507, 8.925, 6.969], [6.265, 3.812, 5.692], [6.443, 3.58, 11.123], [1.357, 7.226, 12.798], [0.049, 7.833, 7.988], [10.126, 2.397, 12.334], [2.859, 7.511, 6.587], [7.706, 7.103, 12.473], [9.984, 9.557, 5.988], [7.994, 1.006, 12.84], [9.77, 0.587, 6.48], [8.906, 3.598, 21.852], [1.913, 8.849, 21.859], [7.157, 10.262, 22.338], [3.657, 1.203, 23.866], [7.15, 7.496, 20.02], [3.584, 0.898, 18.647], [7.238, 0.722, 18.171], [5.408, 2.35, 23.44], [4.602, 8.802, 15.481], [7.033, 4.875, 20.179], [3.662, 8.894, 23.818], [7.038, 1.599, 14.483], [1.848, 4.761, 18.104], [1.91, 6.127, 22.05], [7.159, 6.453, 23.862], [3.798, 7.552, 19.51], [7.158, 5.012, 22.336], [1.909, 3.599, 21.855], [0.249, 7.463, 20.115], [5.412, 3.596, 21.854], [3.658, 10.262, 22.341], [1.677, 7.361, 18.001], [8.908, 8.846, 21.856], [5.528, 8.765, 19.649], [0.16, 6.453, 23.864], [5.407, 0.875, 22.052], [7.159, 1.204, 23.862], [0.3, 10.024, 16.374], [7.24, 6.065, 18.56], [0.237, 9.994, 20.009], [8.908, 2.35, 23.437], [3.66, 3.644, 23.812], [1.515, 7.975, 15.117], [1.911, 7.598, 23.442], [1.909, 0.876, 22.051], [0.158, 1.204, 23.864], [3.66, 6.451, 23.862], [3.77, 2.371, 19.945], [0.285, 4.664, 20.146], [3.56, 4.851, 20.136], [0.159, 10.263, 22.34], [3.659, 5.012, 22.336], [8.924, 8.589, 19.791], [8.801, 9.866, 18.228], [8.712, 3.23, 16.569], [2.665, 8.683, 16.407], [8.834, 4.84, 17.688], [9.024, 7.153, 18.307], [2.826, 0.064, 15.24], [5.409, 7.599, 23.438], [1.909, 2.349, 23.44], [0.158, 8.895, 23.815], [1.949, 8.588, 19.764], [3.665, 9.956, 20.249], [7.166, 10.038, 20.151], [8.908, 0.874, 22.05], [1.941, 3.486, 19.767], [5.407, 8.847, 21.853], [5.45, 3.637, 19.772], [7.871, 10.411, 15.316], [5.409, 6.124, 22.047], [9.22, 1.86, 17.965], [7.156, 8.895, 23.812], [6.576, 2.167, 19.256], [7.159, 3.646, 23.814], [6.102, 7.616, 17.757], [0.156, 3.646, 23.811], [0.158, 5.014, 22.337], [8.909, 7.599, 23.441], [8.91, 6.126, 22.05], [1.518, 1.788, 18.795], [0.111, 0.428, 18.135], [4.26, 10.076, 13.916], [3.801, 6.831, 16.555], [0.603, 5.492, 14.825], [0.15, 5.993, 18.621], [5.362, 4.994, 18.193], [10.337, 10.39, 13.282], [3.466, 1.769, 15.459], [0.884, 3.658, 14.1], [9.212, 4.8, 12.725], [7.576, 3.675, 14.666], [9.587, 9.551, 14.904], [7.657, 5.565, 13.784], [5.075, 1.307, 14.614], [3.416, 3.162, 11.597], [3.416, 8.527, 11.448], [6.608, 6.378, 15.222], [3.516, 5.945, 18.304], [5.362, 10.284, 18.222], [7.085, 2.002, 16.532], [2.238, 9.869, 18.09], [5.472, 7.372, 16.1], [3.854, 2.02, 17.101], [10.173, 2.779, 15.37]]}, "structure_after_r2SCAN": {"cell_angstrom": [10.5, 10.5, 29.0], "elements": "O O O O O O Si O Si Si Si O O O O O Si Si Si O O O O O O Si Si Si O O O Si O O O O Si O O O O Si O O O O Si Si O O Si Si O O Si O O O O O Si Si Si Si O O O Si O O O Si O O Hf O O Hf Hf Hf O O O Hf O O O O Hf O O O Hf O O Hf O O O O Hf O Hf O O Hf O O O O O O Hf Hf Hf O Hf Hf O O O Hf Hf O Hf O O O Hf O Hf O O O O O O O O Hf Hf O O Hf Sn O O Sn O O Al Sn O O Sn Sn O O O O Sn O O O Al O O", "tags": "01000110010010111010110110011101111010000110111101110000110000011010101022221112112112212212212122211122122221112211111112221112121121212122221111111111111111111111111", "positions_angstrom": [[2.609, 7.785, 8.171], [6.576, 5.21, 11.836], [5.663, 5.964, 8.388], [4.306, 8.141, 6.223], [8.296, 1.01, 6.059], [5.521, 9.004, 12.85], [9.774, 1.059, 12.307], [8.242, 5.737, 7.383], [5.286, 4.387, 8.322], [9.558, 3.89, 11.528], [10.488, 8.053, 6.337], [6.395, 3.799, 7.312], [3.925, 0.787, 12.342], [2.153, 3.563, 5.603], [5.664, 3.852, 9.782], [1.251, 9.838, 9.278], [2.673, 4.583, 11.228], [8.825, 5.439, 5.896], [1.28, 8.249, 8.96], [3.838, 4.085, 7.66], [4.464, 1.481, 9.797], [3.358, 6.05, 11.344], [0.274, 1.742, 5.893], [8.11, 3.352, 10.977], [5.938, 10.088, 10.487], [6.728, 1.001, 6.39], [0.624, 3.317, 6.137], [1.192, 7.393, 14.344], [7.804, 6.629, 9.71], [9.828, 0.44, 10.79], [6.477, 1.127, 8.017], [5.479, 0.394, 9.13], [3.156, 3.399, 14.63], [5.71, 7.496, 10.773], [5.894, 2.495, 11.9], [6.797, 8.0, 7.407], [0.898, 3.553, 9.249], [1.538, 8.068, 5.819], [9.853, 0.628, 8.087], [2.889, 5.972, 6.148], [6.051, 10.086, 5.966], [2.496, 7.439, 11.436], [1.08, 1.968, 9.564], [4.785, 4.361, 5.243], [10.272, 8.138, 14.655], [2.203, 4.382, 9.699], [4.417, 1.962, 11.381], [0.237, 0.587, 9.446], [9.567, 6.902, 5.599], [10.22, 4.241, 10.104], [5.129, 8.897, 11.285], [7.046, 6.714, 11.144], [9.976, 4.324, 5.567], [4.895, 9.647, 8.287], [7.15, 6.618, 8.2], [6.222, 2.207, 5.406], [1.458, 4.587, 12.282], [1.298, 7.447, 10.345], [7.487, 4.775, 5.134], [0.604, 3.731, 7.691], [3.409, 4.463, 6.126], [5.507, 8.925, 6.969], [6.265, 3.812, 5.692], [6.572, 3.717, 11.102], [1.709, 7.515, 12.826], [0.049, 7.833, 7.988], [10.298, 2.605, 12.218], [2.859, 7.511, 6.587], [7.857, 7.275, 12.402], [9.984, 9.557, 5.988], [8.304, 1.162, 12.985], [9.77, 0.587, 6.48], [9.8, 4.22, 21.964], [2.807, 9.471, 21.97], [8.05, 10.885, 22.449], [4.55, 1.825, 23.978], [7.998, 8.108, 20.064], [4.463, 1.458, 18.654], [8.132, 1.219, 18.326], [6.302, 2.972, 23.552], [5.266, 9.342, 15.589], [7.901, 5.486, 20.274], [4.556, 9.516, 23.929], [7.568, 1.907, 14.667], [2.76, 5.401, 18.28], [2.803, 6.749, 22.161], [8.053, 7.076, 23.973], [4.643, 8.143, 19.634], [8.052, 5.635, 22.447], [2.803, 4.221, 21.966], [1.159, 8.078, 20.338], [6.305, 4.218, 21.965], [4.551, 10.884, 22.452], [2.434, 8.075, 18.135], [9.802, 9.469, 21.967], [6.383, 9.346, 19.765], [1.054, 7.075, 23.975], [6.301, 1.498, 22.163], [8.052, 1.826, 23.973], [1.133, 10.41, 16.485], [8.038, 6.592, 18.588], [1.123, 10.61, 20.118], [9.801, 2.972, 23.548], [4.553, 4.267, 23.923], [2.33, 8.226, 15.131], [2.804, 8.22, 23.553], [2.802, 1.499, 22.162], [1.052, 1.827, 23.976], [4.554, 7.074, 23.974], [4.665, 2.975, 19.909], [1.166, 5.239, 20.271], [4.469, 5.438, 20.281], [1.052, 10.886, 22.451], [4.552, 5.635, 22.447], [9.788, 9.098, 19.939], [9.71, 10.343, 18.368], [9.254, 3.667, 16.557], [3.274, 9.184, 16.465], [9.142, 5.334, 17.471], [9.936, 7.518, 18.525], [3.365, 0.488, 15.242], [6.303, 8.221, 23.549], [2.802, 2.972, 23.551], [1.051, 9.517, 23.926], [2.833, 9.264, 19.889], [4.52, 10.575, 20.346], [8.044, 10.62, 20.258], [9.802, 1.496, 22.161], [2.841, 4.048, 19.893], [6.3, 9.469, 21.964], [6.387, 4.177, 19.903], [8.585, 10.86, 15.611], [6.303, 6.747, 22.158], [10.012, 2.348, 17.93], [8.05, 9.518, 23.923], [7.516, 2.719, 19.39], [8.052, 4.269, 23.925], [6.866, 8.114, 17.796], [1.049, 4.268, 23.922], [1.052, 5.636, 22.448], [9.803, 8.221, 23.552], [9.803, 6.748, 22.161], [2.319, 2.39, 18.921], [0.969, 0.979, 18.226], [4.757, 10.402, 13.919], [4.511, 7.368, 16.715], [1.061, 5.879, 14.887], [1.172, 6.658, 18.874], [6.204, 5.463, 18.279], [10.768, 10.762, 13.311], [4.036, 2.169, 15.415], [1.429, 4.081, 14.157], [9.396, 5.051, 12.635], [7.965, 3.961, 14.693], [10.285, 10.063, 15.078], [7.909, 5.787, 13.744], [5.615, 1.632, 14.574], [3.556, 3.299, 11.568], [3.507, 8.69, 11.163], [7.122, 6.797, 15.215], [4.478, 6.502, 18.47], [6.228, 10.838, 18.336], [7.676, 2.426, 16.692], [3.072, 10.491, 18.165], [6.138, 7.891, 16.16], [4.528, 2.445, 17.021], [10.637, 3.144, 15.25]]}, "run_times": ["melt and quench of 2 cells with the learned potential PET-MAD, 64 runs (167 atoms): 3,048 to 6,376 s each on 4 vCPUs (AMD EPYC, Intel Xeon).", "r²SCAN relaxation, 128 runs (167 atoms): 121 to 1,069 s each on 16 vCPUs (AMD EPYC, Intel Xeon).", "HSE06 single point, 2 runs (167 atoms): 649 to 962 s each on 16 vCPUs (Intel Xeon)."]}